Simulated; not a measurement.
{"formula": "C13H13NO3S", "space_group": "P2_1", "property": "orbital make-up of the electronic states", "method": {"name": "r²SCAN+rVV10, with Löwdin's projections of the states", "program": "our DFT code", "known_error": "In our tests on 61 crystals, our DFT code and VASP agreed within 0.05 eV on a centre and 1 point on a share nine times in ten, but another choice of orbitals often changes a share by 10 to 60% of itself, and typically moves a centre by 0.1 eV, or by 0.3 for an early metal's d and 0.7 for a metal's p."}, "notes": ["Our DFT code projects the states on free atoms' orbitals, made orthogonal by Löwdin's method, and our own script averages over energy, so counts and shares are approximate.", "A shell's centre is the mean energy of the middle 80% of its filled states, over all its element's atoms, and its marks are the means around their 10% and 90% points. Its count includes its share of the bonds, so a formally empty shell has one too.", "Energies are from the valence-band top, and states are counted down to −12 eV. A shell may have gaps between its marks, so its centre is a mean and needn't be a level. Weight in a distant band can pull a mark far out, and the centre too.", "The shares of the highest filled and the lowest empty state are means over any states that are degenerate with them. Those within 0.3 eV can differ, since a flatter band nearby can outweigh that state.", "The rest of the states lies in shells that aren't named, such as most elements' outer s, or in no orbital, as between the atoms.", "The remaining notes are on the crystal's structure and ground state.", "In a crystal of molecules, the gap in r²SCAN+rVV10 was typically 35 to 45% narrower than by G₀W₀ in our tests."], "caution": "Some of these results are doubtful; see the notes after them.", "structure": {"cell": {"a": 5.316, "b": 7.881, "c": 14.201, "beta": 94.62}, "sites": [["C", "2a", 0.0655, 0.0021, 0.2244], ["C", "2a", 0.0889, 0.853, 0.1738], ["C", "2a", 0.0742, 0.2182, 0.8133], ["C", "2a", 0.1234, 0.5184, 0.7139], ["C", "2a", 0.1685, 0.8841, 0.5284], ["C", "2a", 0.1872, 0, 0.6026], ["C", "2a", 0.2619, 0.2343, 0.7505], ["C", "2a", 0.2871, 0.3843, 0.7009], ["C", "2a", 0.3575, 0.7649, 0.5186], ["C", "2a", 0.3465, 0.1754, 0.0201], ["C", "2a", 0.3979, 0.9951, 0.6672], ["C", "2a", 0.4119, 0.376, 0.3412], ["C", "2a", 0.4332, 0.2617, 0.4157], ["H", "2a", 0.0033, 0.8877, 0.4784], ["H", "2a", 0.0387, 0.0916, 0.6104], ["H", "2a", 0.1459, 0.6368, 0.6767], ["H", "2a", 0.1917, 0.1071, 0.2145], ["H", "2a", 0.2302, 0.8398, 0.1235], ["H", "2a", 0.1795, 0.1909, 0.0588], ["H", "2a", 0.2498, 0.3757, 0.2898], ["H", "2a", 0.2852, 0.1691, 0.4227], ["H", "2a", 0.3435, 0.6742, 0.461], ["H", "2a", 0.3815, 0.2931, 0.9828], ["H", "2a", 0.4358, 0.3948, 0.6531], ["H", "2a", 0.4655, 0.0062, 0.9207], ["H", "2a", 0.4899, 0.6482, 0.9308], ["O", "2a", 0.0697, 0.885, 0.8242], ["O", "2a", 0.1559, 0.5556, 0.0615], ["O", "2a", 0.4329, 0.1044, 0.7429], ["N", "2a", 0.3091, 0.031, 0.9555], ["S", "2a", 0.0568, 0.0328, 0.883]], "relaxed_in": "r²SCAN+rVV10", "starting_structure": "a measured one from the Crystallography Open Database"}, "values": {"filled_shells": {"C 2p": {"electrons_per_atom": 2.9, "centre_eV": -4.59, "lower_mark_eV": -9.3, "upper_mark_eV": -0.8}, "H 1s": {"electrons_per_atom": 0.7, "centre_eV": -5.52, "lower_mark_eV": -9.7, "upper_mark_eV": -2.9}, "O 2p": {"electrons_per_atom": 4.6, "centre_eV": -3.82, "lower_mark_eV": -7.9, "upper_mark_eV": -1.7}, "N 2p": {"electrons_per_atom": 3.8, "centre_eV": -4.45, "lower_mark_eV": -9.2, "upper_mark_eV": -0.7}, "S 3p": {"electrons_per_atom": 1.5, "centre_eV": -7.27, "lower_mark_eV": -10.6, "upper_mark_eV": -4.1}}, "shares_within_0.3_eV_of_the_valence_band_top_percent": {"C 2p": 75, "O 2p": 21, "N 2p": 2, "H 1s": 1, "the rest": 1}, "shares_within_0.3_eV_of_the_conduction_band_bottom_percent": {"C 2p": 84, "S 3p": 3, "O 2p": 3, "N 2p": 2, "H 1s": 1, "the rest": 7}, "shares_of_the_highest_filled_state_percent": {"C 2p": 77, "O 2p": 20, "N 2p": 1, "the rest": 1}, "shares_of_the_lowest_empty_state_percent": {"C 2p": 84, "S 3p": 3, "O 2p": 3, "N 2p": 2, "H 1s": 1, "the rest": 7}}, "ground_state": {"method": "r²SCAN+rVV10", "program": "our DFT code", "energy_above_hull_meV_per_atom": 233, "magnetic_order": "none"}, "notes_on_the_results": {"notes": ["What a shell has below the lowest energy that is counted, as in the 2s bands of N, O and F, is left out, so its count can be short. That limit may run through a band here, so the marks and centres of S 3p may depend on it."]}, "run_times": {"this_property": ["Our DFT code, r²SCAN+rVV10 single point with density of states (62 atoms, 60 k-points, 308-point k-mesh for the density of states): 3.1 min on 16 vCPUs (Intel Xeon)."]}}